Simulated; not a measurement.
{"series": "CH₃OH splitting across the bonds of amorphous LaAlO₃", "what_changes": "the bond", "about": "These values are gathered from the members' own records, and the series may have further members that aren't given here. A pair of members is compared in the methods that have both. The methods disagree on it if two put it in opposite orders, each by more than any stated margin, and it's otherwise too close to tell if one is within that margin. Signs are counted likewise. A percentage is null where the mean size is within the margin. Agreement between methods doesn't show that they're right.", "quantities": [{"quantity": "the lowest energy of reaction, in eV", "methods_and_checks": ["Plane-wave PAW DFT in VASP 6.6.1, at Γ, in periodic amorphous cells with no surface, which a learned potential quenched or annealed and DFT relaxed. The learned potential PET-MAD searched the bonds, and r²SCAN+rVV10 repeated a few. The other methods are single points at its structures. A molecule H–Y splits across a bond M–X, to give M–Y and X–H. It reacts, with no second one to help it, and energies have no zero-point term. A top is a path's highest saddle, and its barrier counts from the lowest minimum found before it, inside the film. A lowest value is among the few bonds that DFT repeated, and a typical one is a mean over about three near the potential's median. Energies over the free gas include the strain of making room in a cell of fixed volume, which a surface would spare, and which can outweigh the bonds' own energies in a dense film or for a large molecule. At a metal, Y usually ends among several cations, of which M is only one and needn't be the nearest, so a film's different bonds can give much the same products. In a silicate X may have no second Si, so that the reaction there cuts no bridge between two Si. These reactions missed our thin check against measurements: the lowest energies of reaction were about 1.1 eV (530%) too low, the measured ones lay between our lowest and typical ones, and one of three orders was wrong. In small molecules all four functionals put such tops about 0.2 eV (15%) under CCSD(T)'s, so their agreement doesn't bound the error. A typical value is also unsure by about 0.2 eV (11 to 27%), from the choice of bonds. In films with a metal, a harder search moved values by up to 0.4 eV (about half their size), and a large molecule's typical ones by far more."], "members": [{"member": "Al–O", "note": "M and X stay bonded.", "r²SCAN+rVV10": -0.63, "r²SCAN": -0.12, "rev-vdW-DF2": -0.32, "PBE0-D3(BJ)": -0.61}, {"member": "La–O", "note": "M and X stay bonded.", "r²SCAN+rVV10": -1.37, "r²SCAN": -0.86, "rev-vdW-DF2": -1.01, "PBE0-D3(BJ)": -1.38}], "agreement": {"margin": 0.1, "all methods": {"on_each_member's_sign": {"agree": 2, "disagree": 0}, "on_each_pair's_order": {"agree": 1, "disagree": 0}}, "r²SCAN against r²SCAN+rVV10": {"on_each_member's_sign": {"agree": 2, "disagree": 0}, "on_each_pair's_order": {"agree": 1, "disagree": 0}, "mean_difference": 0.51, "mean_absolute_difference_as_percent_of_the_mean_size": 51.0, "mean_absolute_difference_in_changes_between_members_as_percent_of_their_mean_size": 0.0}, "rev-vdW-DF2 against r²SCAN+rVV10": {"on_each_member's_sign": {"agree": 2, "disagree": 0}, "on_each_pair's_order": {"agree": 1, "disagree": 0}, "mean_difference": 0.335, "mean_absolute_difference_as_percent_of_the_mean_size": 33.5, "mean_absolute_difference_in_changes_between_members_as_percent_of_their_mean_size": 6.8}, "PBE0-D3(BJ) against r²SCAN+rVV10": {"on_each_member's_sign": {"agree": 2, "disagree": 0}, "on_each_pair's_order": {"agree": 1, "disagree": 0}, "mean_difference": 0.005, "mean_absolute_difference_as_percent_of_the_mean_size": 1.5, "mean_absolute_difference_in_changes_between_members_as_percent_of_their_mean_size": 4.1}}}, {"quantity": "a typical top over the free gas, in eV", "methods_and_checks": ["Plane-wave PAW DFT in VASP 6.6.1, at Γ, in periodic amorphous cells with no surface, which a learned potential quenched or annealed and DFT relaxed. The learned potential PET-MAD searched the bonds, and r²SCAN+rVV10 repeated a few. The other methods are single points at its structures. A molecule H–Y splits across a bond M–X, to give M–Y and X–H. It reacts, with no second one to help it, and energies have no zero-point term. A top is a path's highest saddle, and its barrier counts from the lowest minimum found before it, inside the film. A lowest value is among the few bonds that DFT repeated, and a typical one is a mean over about three near the potential's median. Energies over the free gas include the strain of making room in a cell of fixed volume, which a surface would spare, and which can outweigh the bonds' own energies in a dense film or for a large molecule. At a metal, Y usually ends among several cations, of which M is only one and needn't be the nearest, so a film's different bonds can give much the same products. In a silicate X may have no second Si, so that the reaction there cuts no bridge between two Si. These reactions missed our thin check against measurements: the lowest energies of reaction were about 1.1 eV (530%) too low, the measured ones lay between our lowest and typical ones, and one of three orders was wrong. In small molecules all four functionals put such tops about 0.2 eV (15%) under CCSD(T)'s, so their agreement doesn't bound the error. A typical value is also unsure by about 0.2 eV (11 to 27%), from the choice of bonds. In films with a metal, a harder search moved values by up to 0.4 eV (about half their size), and a large molecule's typical ones by far more."], "members": [{"member": "Al–O", "note": "It's over 2 bonds. The potential found a path of this reaction's own at only 15 of 24 random bonds. Of the 3 typical bonds studied, the molecule splits at another bond first at 1. M and X stay bonded at 2 of them. A doubt at one of them: The path's own end is only 0.02 eV under its top, so the way on to the products' lowest form may pass higher.", "r²SCAN+rVV10": 2.97, "r²SCAN": 3.45, "rev-vdW-DF2": 3.19, "PBE0-D3(BJ)": 2.75}, {"member": "La–O", "note": "It's over 3 bonds. The potential found a path of this reaction's own at only 15 of 24 random bonds. M and X stay bonded at 3 of them. A doubt at one of them: With the gas taken from the path's start, the film relaxes to a form 0.90 eV over its first, so energies over the bare film may be too high by as much, and the barrier off by as much. The path's own end is only 0.07 eV under its top, so the way on to the products' lowest form may pass higher.", "r²SCAN+rVV10": 2.23, "r²SCAN": 2.73, "rev-vdW-DF2": 2.37, "PBE0-D3(BJ)": 2.17}], "agreement": {"margin": 0.1, "all methods": {"on_each_member's_sign": {"agree": 2, "disagree": 0}, "on_each_pair's_order": {"agree": 1, "disagree": 0}}, "r²SCAN against r²SCAN+rVV10": {"on_each_member's_sign": {"agree": 2, "disagree": 0}, "on_each_pair's_order": {"agree": 1, "disagree": 0}, "mean_difference": 0.49, "mean_absolute_difference_as_percent_of_the_mean_size": 18.8, "mean_absolute_difference_in_changes_between_members_as_percent_of_their_mean_size": 2.7}, "rev-vdW-DF2 against r²SCAN+rVV10": {"on_each_member's_sign": {"agree": 2, "disagree": 0}, "on_each_pair's_order": {"agree": 1, "disagree": 0}, "mean_difference": 0.18, "mean_absolute_difference_as_percent_of_the_mean_size": 6.9, "mean_absolute_difference_in_changes_between_members_as_percent_of_their_mean_size": 10.8}, "PBE0-D3(BJ) against r²SCAN+rVV10": {"on_each_member's_sign": {"agree": 2, "disagree": 0}, "on_each_pair's_order": {"agree": 1, "disagree": 0}, "mean_difference": -0.14, "mean_absolute_difference_as_percent_of_the_mean_size": 5.4, "mean_absolute_difference_in_changes_between_members_as_percent_of_their_mean_size": 21.6}}}, {"quantity": "a typical energy of reaction, in eV", "methods_and_checks": ["Plane-wave PAW DFT in VASP 6.6.1, at Γ, in periodic amorphous cells with no surface, which a learned potential quenched or annealed and DFT relaxed. The learned potential PET-MAD searched the bonds, and r²SCAN+rVV10 repeated a few. The other methods are single points at its structures. A molecule H–Y splits across a bond M–X, to give M–Y and X–H. It reacts, with no second one to help it, and energies have no zero-point term. A top is a path's highest saddle, and its barrier counts from the lowest minimum found before it, inside the film. A lowest value is among the few bonds that DFT repeated, and a typical one is a mean over about three near the potential's median. Energies over the free gas include the strain of making room in a cell of fixed volume, which a surface would spare, and which can outweigh the bonds' own energies in a dense film or for a large molecule. At a metal, Y usually ends among several cations, of which M is only one and needn't be the nearest, so a film's different bonds can give much the same products. In a silicate X may have no second Si, so that the reaction there cuts no bridge between two Si. These reactions missed our thin check against measurements: the lowest energies of reaction were about 1.1 eV (530%) too low, the measured ones lay between our lowest and typical ones, and one of three orders was wrong. In small molecules all four functionals put such tops about 0.2 eV (15%) under CCSD(T)'s, so their agreement doesn't bound the error. A typical value is also unsure by about 0.2 eV (11 to 27%), from the choice of bonds. In films with a metal, a harder search moved values by up to 0.4 eV (about half their size), and a large molecule's typical ones by far more."], "members": [{"member": "Al–O", "note": "It's over 3 bonds. The potential found a path of this reaction's own at only 15 of 24 random bonds. M and X stay bonded at 3 of them.", "r²SCAN+rVV10": 1.96, "r²SCAN": 2.46, "rev-vdW-DF2": 2.11, "PBE0-D3(BJ)": 1.91}, {"member": "La–O", "note": "It's over 3 bonds. The potential found a path of this reaction's own at only 15 of 24 random bonds. M and X stay bonded at 3 of them. A doubt at one of them: With the gas taken from the path's start, the film relaxes to a form 0.90 eV over its first, so energies over the bare film may be too high by as much, and the barrier off by as much.", "r²SCAN+rVV10": 1.56, "r²SCAN": 2.07, "rev-vdW-DF2": 1.71, "PBE0-D3(BJ)": 1.54}], "agreement": {"margin": 0.1, "all methods": {"on_each_member's_sign": {"agree": 2, "disagree": 0}, "on_each_pair's_order": {"agree": 1, "disagree": 0}}, "r²SCAN against r²SCAN+rVV10": {"on_each_member's_sign": {"agree": 2, "disagree": 0}, "on_each_pair's_order": {"agree": 1, "disagree": 0}, "mean_difference": 0.505, "mean_absolute_difference_as_percent_of_the_mean_size": 28.7, "mean_absolute_difference_in_changes_between_members_as_percent_of_their_mean_size": 2.5}, "rev-vdW-DF2 against r²SCAN+rVV10": {"on_each_member's_sign": {"agree": 2, "disagree": 0}, "on_each_pair's_order": {"agree": 1, "disagree": 0}, "mean_difference": 0.15, "mean_absolute_difference_as_percent_of_the_mean_size": 8.5, "mean_absolute_difference_in_changes_between_members_as_percent_of_their_mean_size": 0.0}, "PBE0-D3(BJ) against r²SCAN+rVV10": {"on_each_member's_sign": {"agree": 2, "disagree": 0}, "on_each_pair's_order": {"agree": 1, "disagree": 0}, "mean_difference": -0.035, "mean_absolute_difference_as_percent_of_the_mean_size": 2.0, "mean_absolute_difference_in_changes_between_members_as_percent_of_their_mean_size": 7.5}}}]}